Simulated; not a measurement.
{"formula": "CuSbS2", "space_group": "Pnma", "property": "band gap", "method": {"name": "HSE06, without phonons or spin–orbit coupling, but for the values that name the coupling", "program": "dft", "known_error": "In our tests on 80 compounds of Cu or Ag, HSE06 missed the measured gap by 0.35 eV on average, and was usually too narrow."}, "notes": ["HSE06's band edges were sought on its k-mesh, at points where the ground state's bands lie at or near their edges, and where its own levels pointed to a narrower gap. So a place that symmetry doesn't fix is usually taken from those bands, and is only rough.", "The change that spin–orbit coupling makes to the gap is from HSE06 made self-consistent with it.", "Coordinates of k are in the reciprocal axes of the conventional cell."], "caution": "The crystal's structure or ground state is in some doubt; see the notes after the results.", "structure": {"cell": {"a": 6.045, "b": 3.772, "c": 14.41}, "sites": [["Cu", "4c", 0.2458, 0.25, 0.1736], ["Sb", "4c", 0.2738, 0.25, 0.9364], ["S", "4c", 0.1216, 0.25, 0.3224], ["S", "4c", 0.378, 0.25, 0.5986]], "relaxed_in": "r²SCAN+rVV10", "starting_structure": "a measured one from the Crystallography Open Database"}, "values": {"band_gap_eV": 1.62, "gap_type": "indirect", "valence_top_at": "zone-boundary point k = (0, 0, 0.5)", "conduction_bottom_at": "near k = (0.49, 0.47, 0.47)", "least_direct_gap_eV": 1.68, "least_direct_gap_at": "near k = (0.13, 0, 0)", "band_gap_with_spin_orbit_eV": 1.61, "least_direct_gap_with_spin_orbit_eV": 1.64}, "measured": ["The measured optical gap is 1.4 eV, taken as an indirect edge, at an unstated temperature, by diffuse reflectance, on a powder, taken here to be of the form with space group Pnma (Takei et al., Thin Solid Films, 2014).", "A measured optical gap includes the effect of vibrations, which usually narrow it, by as much as 1 eV in the widest gaps. The exciton's binding lowers it too, and only some calculations include that. It can lie above a calculated one where the gap is indirect or forbidden, or where it is read from a Tauc plot, which depends on the kind of transition that is assumed.", "Measured: band gap 1.5 eV (approximate).", "Measured: smallest direct gap 1.6 eV (300 K, optical absorption)."], "ground_state": {"method": "r²SCAN+rVV10", "program": "dft", "energy_above_hull_meV_per_atom": 2, "band_gap_eV": 0.98, "band_gap_with_spin_orbit_eV": 0.97, "magnetic_order": "none"}, "notes_on_the_results": {"notes": ["The remaining notes are on the crystal's structure and ground state.", "Learned potentials relaxed some other structures of this formula and put them higher, and DFT didn't calculate them, so one may still be lower."]}, "run_times": {"this_property": ["HSE06 single point with band energies, 2 runs (16 atoms): 22 s (18 k-points, bands at 3 k-points) and 49 s (64 k-points, bands at 4 k-points) on 16 vCPUs (AMD EPYC).", "HSE06+SOC single point with band energies (16 atoms, 18 k-points, bands at 3 k-points): 1.9 min on 32 vCPUs (AMD EPYC).", "Together these used 81 vCPU-minutes."]}}